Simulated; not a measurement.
{"formula": "Zr2Au", "space_group": "C2/m", "property": "plasma frequency and Fermi velocity", "method": {"name": "r²SCAN", "program": "The DFT code and BoltzTraP2 26.3.1", "known_error": "In our tests on 28 metals, its plasma frequencies missed the measured ones by 13% in the median and were mostly too high, most of all in the magnets Fe and FeSn, at 1.7 and 2.6 times the measured."}, "notes": ["BoltzTraP2 interpolated the bands from 1171 irreducible k-points. The sums over the Fermi surface are at 300 K, without spin–orbit coupling. The plasma frequency is Drude's, unscreened. All electrons are taken to have one mean free path λ, which isn't calculated. Correlations that make electrons heavier are left out."], "values": {"plasma_frequency_eV": 3.24, "rms_fermi_velocity_1e5_m_per_s": 3.37, "resistivity_times_mean_free_path_1e-16_ohm_m2": 16.7, "lowest_plasma_frequency_eV": 2.93, "highest_plasma_frequency_eV": 3.58, "resistivity_times_mean_free_path_along_best_axis_1e-16_ohm_m2": 13.5, "resistivity_times_mean_free_path_along_worst_axis_1e-16_ohm_m2": 20.5}, "structure": {"cell": {"a": 12.195, "b": 3.367, "c": 6.368, "beta": 104.87}, "sites": [["Zr", "4i", 0.0195, 0, 0.2588], ["Zr", "4i", 0.3225, 0, 0.3789], ["Au", "4i", 0.3385, 0, 0.9296]], "relaxed_in": "r²SCAN", "starting_structure": "a calculated one from the Alexandria database"}, "ground_state": {"method": "r²SCAN", "program": "dft", "energy_above_hull_meV_per_atom": 78, "magnetic_order": "none"}, "notes_on_the_results": {"notes": ["The plasma frequency is 3.58 eV along b, 3.17 at 19° from c and 2.93 at 19° from the normal to the bc plane, with a root mean square of 3.24. On their own k-mesh, these sums have 0.75 states per eV and atom at the Fermi level.", "The resistivity times λ is 13.5 × 10⁻¹⁶ Ω m² along b, 17.6 at 22° from c and 20.5 at 6° from [101], with a harmonic mean of 16.7.", "The remaining notes are on the crystal's structure and ground state.", "The crystal lies 78 meV per atom above another structure of this formula, a measured one (COD 1510330) in space group I4/mmm."]}, "run_times": {"this_property": ["r²SCAN single point with band energies (6 atoms, 392 k-points, bands at 162 k-points): 40 s on 4 vCPUs (Intel Xeon).", "r²SCAN single point with band energies, 4 runs (6 atoms, 392 k-points): from 12 s (bands at 1,171 k-points) to 17 s (bands at 320 k-points) on 16 vCPUs (Intel Xeon), summing to 56 s.", "BoltzTraP2, band interpolation and Boltzmann transport, 3 runs (6 atoms, 5 bands): from 3 s (162 irreducible k-points) to 9 s (1,171 irreducible k-points) on 4 vCPUs (AMD EPYC), summing to 17 s.", "Together these used 19 vCPU-minutes."]}}